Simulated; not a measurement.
{"formula": "K3CdB5O10", "space_group": "P2_1/c", "property": "the band gap in LAK, TASK, mTASK or HLE17, semilocal stand-ins for a hybrid", "method": {"name": "a meta-GGA made for gaps, starting from the crystal as relaxed in r²SCAN", "program": "VASP 6.6.1", "settings": {"functional": "LAK"}, "run_in": "LAK", "in_general": "Each meta-GGA is self-consistent on the ground state's structure and magnetic order, without spin–orbit coupling. Against measured gaps, our mean signed errors for s–p semiconductors and for insulators over 4.5 eV were: TASK +0.1 and −0.5 eV, mTASK +0.4 and +0.5, LAK −0.2 and −2.4, HLE17 −0.3 and −1.7, and r²SCAN −0.6 and −2.5. All were low for oxides with empty d shells, and TASK averaged −0.7 in oxides and fluorides. VASP gives the levels, and our own scripts find the band edges. Any check in GPAW calls Libxc through a wrapper of our own for LAK and HLE17, and makes some of its PAW files afresh."}, "structure": {"cell": {"a": 7.563, "b": 18.825, "c": 8.364, "beta": 120.75}, "sites": [["K", "4e", 0.1064, 0.0778, 0.132], ["K", "4e", 0.1334, 0.0636, 0.6959], ["K", "4e", 0.3076, 0.7471, 0.0735], ["Cd", "4e", 0.4113, 0.5891, 0.3638], ["B", "4e", 0.0251, 0.1858, 0.3461], ["B", "4e", 0.2748, 0.2178, -0.0123], ["B", "4e", 0.3558, 0.5718, 0.9839], ["B", "4e", 0.3765, 0.565, 0.7007], ["B", "4e", 0.4003, 0.1544, 0.5513], ["O", "4e", 0.07, 0.2415, 0.8836], ["O", "4e", 0.1619, 0.6667, 0.2866], ["O", "4e", 0.1802, 0.1372, 0.4466], ["O", "4e", 0.2748, 0.5462, 0.0815], ["O", "4e", 0.2811, 0.5457, 0.8017], ["O", "4e", 0.3275, 0.5279, 0.5452], ["O", "4e", 0.3057, 0.1477, 0.0033], ["O", "4e", 0.4298, 0.2319, 0.5656], ["O", "4e", 0.5024, 0.6246, 0.0487], ["O", "4e", 0.5067, 0.6226, 0.7608]], "relaxed_in": "r²SCAN", "starting_structure": "a measured one from the Crystallography Open Database"}, "values": {"band_gap_in_LAK_in_eV": 4.33, "excess_of_the_least_direct_gap_over_the_band_gap_in_LAK_in_eV": 0.06}, "notes_on_the_results": {"notes": ["Band gap in LAK, by VASP, on the structure that r²SCAN gave: 4.33 eV, indirect, from a point near k = (0.33, 0, −0.4) to Γ. The least direct gap is 4.39 eV, at Γ. Here k is in the reciprocal axes of the conventional cell.", "Band gap in r²SCAN itself, by our DFT code in the ground state: 4.50 eV, indirect, from a point near k = (0.33, 0, −0.4) to Γ."]}, "run_times": {"this_calculation": ["VASP, LAK ground state and band-edge search (76 atoms, 10 k-points): 2.0 h on 16 vCPUs (AMD EPYC)."]}}